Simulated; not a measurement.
{"material": "YNi2B2C", "space_group": "I4/mmm (139)", "method": "Plane-wave PAW DFT in our DFT code, on a perfect, fully ordered crystal, which may really be disordered, or stable only at another pressure or temperature. The main method, r²SCAN, relaxed it at 0 K within its space group, and searched its primitive cell for a lower electronic or magnetic state. Its Fermi surface is in r²SCAN, PBEsol, LAK (the meta-GGA of Lebeda, Aschebrock and Kümmel), HSE06 and r²SCAN with spin–orbit coupling, all from that structure and any moments, with no further search. Spin–orbit coupling is left out unless it's named. The interpolated bands were cut into sheets at a row of energies, for a thermal mean at 295 K, and Chambers's formula was summed over the electrons' semiclassical orbits on them, without magnetic breakdown. Except in any section on phonons, the scattering isn't calculated. Every state is assumed to have either the same mean free path λ or the same relaxation time, whose size then cancels from the weak-field Hall coefficient. In r²SCAN, LAK, HSE06 and r²SCAN with spin–orbit coupling the sheets are the program's coarser ones, since the run with the usual ones failed. The Hall tensors for assumed scattering in r²SCAN, LAK, HSE06 and r²SCAN with spin–orbit coupling, at 295 K, and any bands' parts of them, come instead from further runs, in which our own code summed the weak-field limit of Chambers's formula over the sheets' triangles, with no orbits. Those sheets were cut at the usual accuracy, though in r²SCAN, LAK, HSE06 and r²SCAN with spin–orbit coupling without the program's optional refinement.", "definitions": "The Hall tensor R is that of E = (R B) × J, and is negative for electrons. Its mean is a third of its trace. The Hall density is 1/|eR|, from that mean, and counts the carriers only for a single round pocket. ρλ is the resistivity times an equal path, and its mean is that of the mean conductivity. The Hall mobility is the size of the mean R over the mean resistivity, so in an anisotropic metal it mixes directions. It's left out where the anisotropy is extreme, or puts it above the mobility for every choice of axes. The ballistic conductance is per area of the named plane. x lies along a, y in the plane of a and b, and z at right angles to both.", "tests": "Our tests, as shares of a Hall tensor's largest component (or of 0.5e-10 m³/C, if that is more), for assumed scattering: in the main method, finer meshes and sheets moved about 4,000 metals' tensors at 0 K by a median 0.3%, about one in 100 by over 10%, and the worst by 56%. Our own sum over the triangles stands in for the orbits where the usual sheets failed, where ρλ differs over tenfold between directions, or where the tensors at 0 and 295 K lie very far apart. In PBEsol, VASP with BoltzTraP2 repeated 131 cells of up to 8 atoms within a median 2.5% for equal paths and 5% for equal times, though a tenth were over about 20% off, and the worst 73%. The finer settings moved the mean transverse magnetoresistance at 100 T nm by a median 0.3% of itself and up to 20%, where it's over 0.001%. HSE06's k-mesh is twice as coarse as the others', and neither it nor the phonons' meshes were tested.", "lab_check": "Our Hall coefficients missed their lab check, which was fixed beforehand for equal paths. In 15 nonmagnetic compounds at room temperature, two of them silicides and none an aluminide, the main method's differed from the measured ones by a median 59%, with one sign wrong, and 5 of 14 elements' signs were wrong too. For equal times the compounds' differed by 57%, with no sign wrong. With the phonons' own scattering they differed by 39%, with no sign wrong, in the 14 that gave a value. Most of the measurements are of films or were read off figures, and three doubtful ones were left out. Other studies of three of our worst misses, which we looked for only afterwards, differ from those used by up to tenfold and lie nearer to ours, so these figures may overstate our errors up to twofold.", "series": ["Crystals in I4/mmm with 2 B, 1 C, 2 Ni and 1 X in the primitive cell: Hall coefficients"], "doubts": ["Some of these results are doubtful; see the notes after them."], "with_the_phonons'_scattering": "Its phonons weren't calculated, so its stability is unchecked too.", "Hall_coefficient_at_295_K_for_assumed_scattering_1e-10_m3_C": {"r²SCAN": {"equal_mean_free_paths": {"field along a": -2.65, "field along c": -2.17, "mean": -2.49}, "equal_relaxation_times": {"field along a": -1.42, "field along c": -1.66, "mean": -1.5}}, "PBEsol": {"equal_mean_free_paths": {"field along a": -2.6, "field along c": -2.77, "mean": -2.65}, "equal_relaxation_times": {"field along a": -1.43, "field along c": -2.25, "mean": -1.7}}, "LAK": {"equal_mean_free_paths": {"field along a": -2.72, "field along c": -2.24, "mean": -2.56}, "equal_relaxation_times": {"field along a": -1.5, "field along c": -1.54, "mean": -1.51}}, "HSE06": {"equal_mean_free_paths": {"field along a": -3.19, "field along c": -2.64, "mean": -3.01}, "equal_relaxation_times": {"field along a": -1.59, "field along c": -2.03, "mean": -1.74}}, "r²SCAN with spin–orbit coupling": {"equal_mean_free_paths": {"field along a": -2.72, "field along c": -2.08, "mean": -2.51}, "equal_relaxation_times": {"field along a": -1.43, "field along c": -1.62, "mean": -1.5}}}, "its_mean_for_equal_paths": {"sign": "All 5 methods with a value have it negative, though they share that assumption.", "range_across_methods_1e-10_m3_C": 0.52, "as_percent_of_their_mean_size": 20.0}, "from_that_mean": {"r²SCAN": {"sign": "as of electrons", "Hall_density_1e22_per_cm3": 2.51, "Hall_density_per_atom": 0.269, "Hall_mobility_for_each_nm_of_path_cm2_V_s": 2.52}, "PBEsol": {"sign": "as of electrons", "Hall_density_1e22_per_cm3": 2.35, "Hall_density_per_atom": 0.253, "Hall_mobility_for_each_nm_of_path_cm2_V_s": 2.64}, "LAK": {"sign": "as of electrons", "Hall_density_1e22_per_cm3": 2.44, "Hall_density_per_atom": 0.262, "Hall_mobility_for_each_nm_of_path_cm2_V_s": 2.58}, "HSE06": {"sign": "as of electrons", "Hall_density_1e22_per_cm3": 2.07, "Hall_density_per_atom": 0.223, "Hall_mobility_for_each_nm_of_path_cm2_V_s": 2.86}, "r²SCAN with spin–orbit coupling": {"sign": "as of electrons", "Hall_density_1e22_per_cm3": 2.49, "Hall_density_per_atom": 0.267, "Hall_mobility_for_each_nm_of_path_cm2_V_s": 2.49}}, "by_band_in_r²SCAN_for_equal_paths": {"about": "The bands near the Fermi level, upwards in energy, but for those with next to no part. Two that a screw axis sticks together on a face of the zone count as one.", "bands": [{"percent_of_the_conductivity": 72.7, "part_of_the_mean_Hall_coefficient_1e-10_m3_C": -1.32}, {"percent_of_the_conductivity": 26.6, "part_of_the_mean_Hall_coefficient_1e-10_m3_C": -0.991}, {"percent_of_the_conductivity": 0.8, "part_of_the_mean_Hall_coefficient_1e-10_m3_C": -0.176}]}, "magnetoresistance": {"about": "The rise of the resistivity in a field, in % and to no finer than 0.001, for equal paths. It depends only on the field times the path. A mean is over fields and currents along x, y and z. These values have no lab check.", "transverse_mean": {"r²SCAN": {"100 T nm": 1.4, "1000 T nm": 31.0}, "PBEsol": {"100 T nm": 1.4, "1000 T nm": 31.0}, "LAK": {"100 T nm": 1.4, "1000 T nm": 30.0}, "HSE06": {"100 T nm": 1.4, "1000 T nm": 32.0}, "r²SCAN with spin–orbit coupling": {"100 T nm": 1.2, "1000 T nm": 30.0}}, "longitudinal_mean": {"r²SCAN": {"100 T nm": 0.58, "1000 T nm": 15.0}, "PBEsol": {"100 T nm": 0.56, "1000 T nm": 14.0}, "LAK": {"100 T nm": 0.59, "1000 T nm": 15.0}, "HSE06": {"100 T nm": 0.56, "1000 T nm": 16.0}, "r²SCAN with spin–orbit coupling": {"100 T nm": 0.53, "1000 T nm": 15.0}}, "in_r²SCAN_at_100_T_nm": {"field along x": {"current along x": 0.53, "current along y": 0.62, "current along z": 2.9}, "field along y": {"current along x": 0.62, "current along y": 0.53, "current along z": 2.9}, "field along z": {"current along x": 0.79, "current along y": 0.79, "current along z": 0.68}}}, "Fermi_surface": {"r²SCAN": {"rho_lambda_1e-16_ohm_m2": {"along a": 9.31, "along c": 11.2, "mean": 9.87}, "mean_speed_1e5_m_s": 4.49, "ballistic_conductance_1e15_S_m2": {"(001)": 0.671, "(100)": 0.759, "(110)": 0.807, "(101)": 0.763, "(111)": 0.797}}, "PBEsol": {"rho_lambda_1e-16_ohm_m2": {"along a": 9.52, "along c": 11.3, "mean": 10.1}, "mean_speed_1e5_m_s": 4.33, "ballistic_conductance_1e15_S_m2": {"(001)": 0.665, "(100)": 0.745, "(110)": 0.79, "(101)": 0.749, "(111)": 0.781}}, "LAK": {"rho_lambda_1e-16_ohm_m2": {"along a": 9.44, "along c": 11.1, "mean": 9.92}, "mean_speed_1e5_m_s": 4.47, "ballistic_conductance_1e15_S_m2": {"(001)": 0.676, "(100)": 0.749, "(110)": 0.802, "(101)": 0.754, "(111)": 0.792}}, "HSE06": {"rho_lambda_1e-16_ohm_m2": {"along a": 9.37, "along c": 13.9, "mean": 10.5}, "mean_speed_1e5_m_s": 5.58, "ballistic_conductance_1e15_S_m2": {"(001)": 0.582, "(100)": 0.739, "(110)": 0.786, "(101)": 0.734, "(111)": 0.775}}, "r²SCAN with spin–orbit coupling": {"rho_lambda_1e-16_ohm_m2": {"along a": 9.36, "along c": 11.8, "mean": 10.1}, "mean_speed_1e5_m_s": 4.42, "ballistic_conductance_1e15_S_m2": {"(001)": 0.646, "(100)": 0.751, "(110)": 0.8, "(101)": 0.752, "(111)": 0.79}}}, "at_0_K": {"Hall_coefficient_1e-10_m3_C": {"r²SCAN": {"equal_mean_free_paths": {"field along a": -2.44, "field along c": -1.99, "mean": -2.29}, "equal_relaxation_times": {"field along a": -1.45, "field along c": -1.97, "mean": -1.62}}}, "largest_change_of_a_component_with_finer_meshes_and_sheets_in_r²SCAN": {"equal_mean_free_paths": {"1e-10_m3_C": 0.006, "percent_of_the_largest_component": 0.2}, "equal_relaxation_times": {"1e-10_m3_C": 0.005, "percent_of_the_largest_component": 0.2}}}, "copper_calculated_likewise": {"Hall_coefficient_at_295_K_1e-10_m3_C": {"with_the_phonons'_scattering": {"r²SCAN": -0.399, "PBEsol": -0.389, "RPBE": -0.477}, "equal_mean_free_paths": {"r²SCAN": -0.357, "PBEsol": -0.358, "LAK": -0.35, "HSE06": -0.375}, "equal_relaxation_times": {"r²SCAN": -0.452, "PBEsol": -0.453, "LAK": -0.444, "HSE06": -0.472}}, "transverse_magnetoresistance_at_100_T_nm_percent": {"r²SCAN": 0.027, "PBEsol": 0.027, "LAK": 0.027, "HSE06": 0.028}}, "structure_in_r²SCAN": {"conventional_cell": {"lengths_A": [3.5183, 3.5183, 10.4087], "angles_deg": [90.0, 90.0, 90.0]}, "primitive_vectors_A": [[-1.7592, 1.7592, 5.2043], [1.7592, -1.7592, 5.2043], [1.7592, 1.7592, -5.2043]], "fractional_sites": [["Y", 0.0, 0.0, 0.0], ["Ni", 0.75, 0.25, 0.5], ["Ni", 0.25, 0.75, 0.5], ["B", 0.3566, 0.3566, 0.0], ["B", 0.6434, 0.6434, 0.0], ["C", 0.5, 0.5, 0.0]]}, "notes_on_the_results": {"doubts": ["In HSE06 the program warned of a possible lower state, with a gap or unpaired spins, though true metals can get that warning too. None was searched for."]}, "run_times": ["r²SCAN relaxation of the crystal, with a search for lower electronic states, in our DFT code (6 atoms): 2,618 s on 16 vCPUs (Intel Xeon).", "r²SCAN Fermi sheets at 295 K, with their orbits in a magnetic field, in our DFT code, in which at least one calculation stopped for want of memory: 74 s on 16 vCPUs (Intel Xeon).", "r²SCAN Fermi sheets at 295 K, with their orbits in a magnetic field, in our DFT code (6 atoms): 70 s on 16 vCPUs (Intel Xeon).", "r²SCAN Fermi sheets at 0 K, with their orbits in a magnetic field, in our DFT code, 2 runs (6 atoms): 52 to 118 s each on 16 vCPUs (Intel Xeon).", "PBEsol Fermi sheets at 295 K, with their orbits in a magnetic field, in our DFT code (6 atoms): 182 s on 16 vCPUs (Intel Xeon).", "LAK Fermi sheets at 295 K, with their orbits in a magnetic field, in our DFT code, in which at least one calculation stopped for want of memory: 122 s on 16 vCPUs (Intel Xeon).", "LAK Fermi sheets at 295 K, with their orbits in a magnetic field, in our DFT code (6 atoms): 39 s on 16 vCPUs (AMD EPYC).", "Fermi sheets and their orbits in our DFT code, with no result as it ran out of memory: 235 s on 16 vCPUs (Intel Xeon).", "HSE06 Fermi sheets at 295 K, with their orbits in a magnetic field, in our DFT code (6 atoms): 78 s on 16 vCPUs (Intel Xeon).", "r²SCAN with spin–orbit coupling Fermi sheets at 295 K, with their orbits in a magnetic field, in our DFT code, in which at least one calculation stopped for want of memory: 91 s on 16 vCPUs (AMD EPYC).", "r²SCAN with spin–orbit coupling Fermi sheets at 295 K, with their orbits in a magnetic field, in our DFT code (6 atoms): 78 s on 16 vCPUs (Intel Xeon).", "r²SCAN Fermi sheets at 295 K, for the sum over their triangles, in our DFT code (6 atoms): 35 s on 16 vCPUs (AMD EPYC).", "LAK Fermi sheets at 295 K, for the sum over their triangles, in our DFT code (6 atoms): 38 s on 16 vCPUs (AMD EPYC).", "HSE06 Fermi sheets at 295 K, for the sum over their triangles, in our DFT code (6 atoms): 91 s on 16 vCPUs (Intel Xeon).", "r²SCAN with spin–orbit coupling Fermi sheets at 295 K, for the sum over their triangles, in our DFT code (6 atoms): 60 s on 16 vCPUs (AMD EPYC)."]}